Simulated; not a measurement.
{"formula": "U3Bi4", "space_group": "I-43d", "property": "magnetic ground state among collinear orders", "method": {"name": "r²SCAN+rVV10", "program": "dft", "known_error": "On compounds of Ce, Yb and the actinides in our tests, it told rightly whether a magnet has a net moment or is an antiferromagnet in 29 of 41, and gave moments to 30 of 43 that have no magnetic order. Its competing phases and elements may have used any of our builds. Put on one zero, their energies agreed within 0.13 meV per atom in nine of ten, but about one magnetic run in fifty ended in another state."}, "notes": ["The moments are spins alone, and a site's is that within a sphere whose radius is about 0.4 of its atom's shortest bond.", "The values with spin–orbit coupling rest on a further run, with no atom moved and the spins started along c. All the others leave it out. A small change in an actinide's spin doesn't show that the coupling matters little.", "A partly filled 5f shell has several states in r²SCAN, and a calculation can end in one that is up to 0.1 eV per atom above the lowest, with another gap and another ranking of the magnetic orders. In our tests, r²SCAN's volumes for metals with moments on uranium ran from 4% too small to 7% too large.", "The moments on uranium are the spins alone, without the orbital moment, which opposes the spin and is usually as large or larger. The real moments on uranium, and their order, may be quite different, and in many such metals they vanish.", "The fillings of the 5f orbitals in these states weren't compared, so some of the difference between them may not be a coupling of the spins.", "DFT can miss strong correlation in the 5f bands of uranium, so the real states at the Fermi level may be quite different.", "r²SCAN+rVV10 can give a metal moments that are too large, or that the real one lacks, and can choose the wrong order."], "caution": "Some of these results are doubtful; see the notes after them.", "values": {"magnetic_order": "antiferromagnetic", "kind_of_order_is_decided_in_this_method": false, "net_moment_μB_per_formula_unit": 0.0, "site_moments_μB": {"U": [2.57, -2.57, 2.54, -2.54]}, "with_spin_orbit": {"sizes_of_spin_moments_μB": {"U": 2.41}}, "without_it_on_the_same_k_points": {"sizes_of_spin_moments_μB": {"U": 2.56}}, "list_of_orders": [{"order": "the ground state's order (spins opposed in 2/3 of the U–U pairs at 4.42 Å and 1/3 at 5.29 Å)", "energy_meV_per_magnetic_atom": -40}, {"order": "spins opposed in 2/3 of the U–U pairs at 4.42 Å and none at 5.29 Å", "energy_meV_per_magnetic_atom": -39}, {"order": "spins opposed in half of the U–U pairs at 4.42 Å and 2/3 at 5.29 Å", "energy_meV_per_magnetic_atom": -29}, {"order": "spins opposed in 1/3 of the U–U pairs at 4.42 Å and 1/3 at 5.29 Å", "energy_meV_per_magnetic_atom": -25}, {"order": "parallel spins", "energy_meV_per_magnetic_atom": 0}]}, "measured": ["The measured magnetic order is ferromagnetic (quoted by Wiśniewski and Henkie, Materials Science-Poland, 2007).", "A real order can be non-collinear, or repeat over a longer distance than any of the few arrangements that are calculated.", "Measured: saturation moment per atom 0.643 μB (Th3P4 type).", "Measured: saturation moment per atom 0.686 μB (Th3P4 type)."], "structure": {"cell": {"a": 9.468}, "sites": [["U", "12a", 0.375, 0, 0.25], ["Bi", "16c", 0.0783, 0.0783, 0.0783]], "relaxed_in": "r²SCAN+rVV10", "starting_structure": "a calculated one from the Materials Project"}, "ground_state": {"method": "r²SCAN+rVV10", "program": "dft", "energy_above_hull_meV_per_atom": 8}, "notes_on_the_results": {"notes": ["By their coarse meshes of k-points, the list's energies can be several meV off.", "The magnetic order is undecided, since the lowest states are too close to rank with confidence. One of them has a net moment of 2.5 μB per formula unit, and the values are for another. Spins are opposed in 2/3 of the U–U pairs at 4.43 Å and in 1/3 at 5.29 Å. The spins form (100) layers 1.2 Å apart, two up and two down.", "This is the lowest state found from nine collinear starts. The list's distances and energies, per U, are from rougher runs with fewer k-points, on the structure to which parallel spins first relaxed. With the two compared states relaxed and with the full k-points, this state lies 25 meV per U below parallel spins. The list leaves out further states, from −21 up.", "Parallel spins gain 19.1 meV per U by a distortion that changes the crystal's symmetry, to which an opposed order led, and the comparison allows for that. Much of that gain may come from another filling of the f orbitals, and not from the atoms' moves.", "In its magnetic order, a distortion strains the crystal by up to 0.8% and shifts atoms by up to 0.03 Å, which is averaged out in the structure that is given."]}}